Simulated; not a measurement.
{"material": "amorphous Y₂O₃", "defect": "interstitial B", "method": "These results are calculated by density functional theory, in the hybrid HSE06 unless a key names another functional. The film is modelled by 6 periodic cells, with no surface, which were chosen from 12 for a low energy and a wide gap. First the learned potential PET-MAD-S 1.6 quenched them from the melt at about 600 K/ps, with springs to keep hot anions from pairing. r²SCAN then aged each by keeping whichever of over 100 local disturbances lowered it, and r²SCAN+rVV10 relaxed it to zero stress. Plain r²SCAN then relaxed its atoms once more. Each site is a random hollow of a cell. The film only relaxes about the defect, and isn't melted or annealed with it, so an impurity that was there during growth may be bonded otherwise. The search can move the defect by a bond or more, and to another place at each charge. Our plane-wave PAW DFT code relaxed each charge at fixed volume and spin, first in r²SCAN (500 eV) from distorted starts and from the neighbouring charges' structures, and then in HSE06 (450 eV) from the best of those, at the k-point (¼, ¼, ¼), with Γ too for the band edges. Spin–orbit coupling and zero-point motion are left out. Charged cells have Kumagai and Oba's correction, and vertical levels that of Gake et al., both in our own code, with the film's dielectric constants from perturbation theory in r²SCAN, at Γ in one to three of its cells.", "known_error": "In our tests, mostly on vacancies, H and main-group guests in oxides and nitrides, a site's thermodynamic level in HSE06 moved by 0.05 eV in VASP at the same structures (root mean square), by 0.2 in a cell four times as large, and by 0.2 with 60% more starts, which moved a mean of six sites by 0.1. Most hardly moved, and a few by 1 eV or more. Those starts moved HSE06's vertical levels by 0.4 eV, and formation energies in both HSE06 and r²SCAN by 0.2, apart from two sites in Si₃N₄. Where we compared them, HSE06's gaps of such cells lay from about 1.5 eV under measured ones (SiO₂ and AlN) to about 1 over (Nb₂O₅), so whether a level near an edge is in a real film's gap isn't settled.", "check_against_measurements": "In HSE06, eleven vertical levels in amorphous oxides were 0.9 eV from measured absorption, photoemission and detrapping energies (root mean square), which misses our bar of 0.6, though an absorption also has the attraction that these leave out. The error in a change was 1.2 eV, against 2.1 for predicting none. HSE06's thermodynamic levels in two silicate glasses failed against redox potentials in melts: under 80% of pairs were in order, and changes were worse than predicting none. A melt compensates each charge and these cells don't, and the errors follow the defect's charge, by about 1 eV for each unit.", "definitions": "A level is the Fermi level at which two relaxed charges are equal in energy, whatever barrier lies between them. A vertical level keeps the atoms of its first charge, and has no attraction between electron and hole. Each method's edges are its own highest filled and lowest empty levels of the same cell with nothing added. They can be tail states, and they and the film's own traps can lie on the miscoordinated atoms that a fast quench leaves. U is the level at which a charge gains an electron less that at which it loses one. It is given only at sites where every carrier is on or beside the defect, and the spin on the B changes in both steps with no bond between anions made or broken, so its mean needn't be the difference of the mean levels. A carrier counts as spread if under about half of it lies in a sphere of 15 atoms' volume. So small a cell can't hold a shallow, hydrogen-like state. A state with no unpaired electron is spin-restricted. Each method has its own state of each charge, which is the lowest that it found, except that one with a spread carrier has to be 0.7 eV lower to count, and one with a carrier trapped elsewhere 0.5 eV. Charges that weren't tried can be lower, as the film itself can trap further carriers. A bond is any contact within 0.45 Å of the covalent radii's sum that no third atom bridges at over 80°. Formation energies have the Fermi level at the method's own valence edge, and exchange atoms with α-rhombohedral B. They leave out what the glass itself gained, where undoing the defect shows a gain. If the B held all the change, its formal valence would be the charge. An atom's spin or share is that in its Voronoi cell.", "charges_tried": ["+3", "+2", "+1"], "site": "1 of 6", "place_angstrom": [3.77, 9.24, 3.07], "the_host_cells_atoms_by_number_of_bonds_in_r2scan": {"O": {"3": 5, "4": 50, "5": 8}, "Y": {"5": 7, "6": 25, "7": 10}}, "structure_before_relaxing_made_from_the_r2scan_host": {"lattice_angstrom": [[11.447, -0.63, -0.244], [-0.638, 11.466, -0.022], [-0.244, -0.023, 11.673]], "positions_angstrom": {"O1": [-1.3, 8.05, 9.41], "O2": [4.0, 6.81, 1.07], "O3": [8.8, 2.86, 5.85], "O4": [5.78, 7.63, 10.73], "O5": [1.81, 8.59, 10.9], "O6": [0.43, 0.44, 5.36], "O7": [6.65, 5.48, 5.06], "O8": [5.07, 10.52, 9.45], "O9": [8.83, 3.55, 8.6], "O10": [-0.7, 9.16, 1.56], "O11": [3.19, 5.46, 10.07], "O12": [2.24, 10.98, 5.9], "O13": [8.28, -0.29, 6.14], "O14": [6.26, 0.09, 3.66], "O15": [3.52, 0.38, 0.17], "O16": [0.03, 3.44, 5.48], "O17": [-0.06, -0.43, 8.0], "O18": [3.64, 8.21, 5.31], "O19": [1.57, 3.21, 3.0], "O20": [1.84, 8.87, 2.62], "O21": [0.8, 0.23, 2.47], "O22": [4.72, 2.77, 2.0], "O23": [3.01, 5.08, 6.77], "O24": [7.94, 8.95, 0.89], "O25": [8.37, 0.71, 9.54], "O26": [5.53, 4.9, 7.53], "O27": [2.99, 2.26, 8.83], "O28": [9.39, 0.52, 3.33], "O29": [6.64, 1.1, 11.92], "O30": [5.51, 8.12, 3.34], "O31": [0.7, 2.22, -0.08], "O32": [1.08, 6.11, 1.84], "O33": [-0.35, 8.97, 4.67], "O34": [5.81, 2.56, 5.43], "O35": [0.27, 5.18, 10.81], "O36": [4.89, 10.85, 6.35], "O37": [9.27, 5.97, 3.02], "O38": [9.59, -0.06, 0.45], "O39": [6.35, 5.49, 1.85], "O40": [11.61, 1.63, 8.48], "O41": [9.11, 3.28, -0.02], "O42": [0.09, 5.55, 8.01], "O43": [2.23, 10.83, 8.69], "O44": [5.15, 9.82, 0.6], "O45": [5.81, 1.82, 8.56], "O46": [5.98, 4.23, 10.79], "O47": [6.59, 8.0, 6.32], "O48": [10.36, 3.0, 2.43], "O49": [-0.21, 10.53, -0.76], "O50": [1.36, 8.22, 7.58], "O51": [3.91, 5.42, 4.12], "O52": [2.92, 2.34, 5.83], "O53": [8.22, 9.22, 4.02], "O54": [7.69, 6.01, 8.68], "O55": [8.14, 9.51, 9.65], "O56": [3.49, 0.3, 3.05], "O57": [7.76, 3.11, 3.06], "O58": [9.33, 6.18, -0.13], "O59": [0.42, 6.11, 4.71], "O60": [4.09, 7.62, 8.34], "O61": [9.28, 5.51, 5.91], "O62": [2.62, 3.92, 0.46], "O63": [9.37, 8.07, 6.42], "Y64": [1.16, 10.48, 4.11], "Y65": [1.22, 10.2, 0.86], "Y66": [7.77, 1.39, 4.68], "Y67": [0.34, 4.14, 1.16], "Y68": [1.62, 0.89, 7.28], "Y69": [4.86, 6.48, 6.02], "Y70": [3.28, 9.46, 7.07], "Y71": [6.36, 11.52, 7.91], "Y72": [11.13, 6.74, 6.16], "Y73": [5.57, 5.92, 9.46], "Y74": [9.8, 5.29, 9.64], "Y75": [4.41, 0.82, 4.96], "Y76": [7.59, 4.46, 6.9], "Y77": [2.62, 1.95, 1.62], "Y78": [8.35, 4.93, 1.28], "Y79": [1.99, 4.41, 4.89], "Y80": [5.32, 0.27, 1.66], "Y81": [4.69, 4.58, 0.61], "Y82": [-2.12, 10.66, 2.46], "Y83": [8.75, 1.7, 1.48], "Y84": [0.02, 1.93, 3.84], "Y85": [0.39, 9.52, 9.13], "Y86": [10.55, 3.02, 7.24], "Y87": [8.13, 7.09, 4.72], "Y88": [9.85, 4.14, 4.25], "Y89": [2.1, 6.53, 0.02], "Y90": [10.53, 0.22, 10.05], "Y91": [3.43, 7.42, 3.22], "Y92": [7.4, 2.61, 10.11], "Y93": [9.57, 10.1, 5.76], "Y94": [6.12, 7.79, 1.3], "Y95": [7.08, 10.56, -0.57], "Y96": [2.21, 6.3, 8.28], "Y97": [4.32, 3.16, 7.29], "Y98": [4.16, 0.7, 9.82], "Y99": [1.54, 3.42, 10.1], "Y100": [4.05, 8.82, 10.4], "Y101": [8.08, 8.0, 8.1], "Y102": [6.09, 9.63, 4.83], "Y103": [5.78, 4.07, 3.63], "Y104": [9.33, 8.27, 11.15], "Y105": [-0.12, 7.55, 2.96], "B106": [3.77, 9.24, 3.07]}}, "gap_in_hse06_ev": 5.4, "gap_in_r2scan_ev": 4.39, "levels": [{"charges": "+3/+2", "above_valence_edge_in_hse06_ev": 4.66, "below_conduction_edge_in_hse06_ev": 0.74, "above_valence_edge_in_r2scan_ev": 3.84, "notes_on_hse06": ["Here a carrier lies mainly on the film's atoms beyond the defect's first neighbours at charge +2, in a trap that the film has anyway or that the defect made."]}, {"charges": "+2/+1", "above_valence_edge_in_hse06_ev": 4.18, "below_conduction_edge_in_hse06_ev": 1.23, "above_valence_edge_in_r2scan_ev": 3.34, "notes_on_hse06": ["Here a carrier lies mainly on the film's atoms beyond the defect's first neighbours at charge +2, in a trap that the film has anyway or that the defect made."]}, {"charges": "+3/+1", "above_valence_edge_in_hse06_ev": 4.42, "below_conduction_edge_in_hse06_ev": 0.99, "above_valence_edge_in_r2scan_ev": 3.59}], "vertical_levels": [{"from_charge": "+1", "to_charge": "+2", "above_valence_edge_in_hse06_ev": 1.52, "below_conduction_edge_in_hse06_ev": 3.89}], "states_in_hse06": [{"charge": "+3", "unpaired_electrons": 0, "lowest_of_the_charges_tried_at_fermi_levels": "below 4.42 eV", "formation_energy_in_r2scan_ev": -8.55, "correction_included_in_hse06_ev": 0.81, "bonds_of_the_added_B": "O at 1.35, O at 1.36, O at 1.41 Å", "unpaired_electrons_tried_in_either_method": [0], "starts": {"HSE06": 2, "r²SCAN": 12}, "largest_force_ev_per_angstrom": 0.018, "relaxed_positions_of_atoms_that_moved_over_0.15_angstrom": {"O1": [-1.25, 8.16, 9.26], "O2": [3.53, 6.57, 1.33], "O3": [8.8, 2.68, 5.92], "O4": [5.23, 7.19, 11.14], "O5": [1.76, 8.78, 10.91], "O6": [0.5, 0.64, 5.33], "O7": [6.69, 5.29, 5.03], "O10": [-0.74, 9.24, 1.35], "O11": [2.85, 5.57, 10.23], "O13": [8.25, -0.61, 6.2], "O14": [6.33, -0.06, 3.65], "O15": [3.5, 0.3, 0.31], "O16": [0.0, 3.65, 5.35], "O17": [-0.01, -0.53, 7.75], "O18": [3.89, 8.11, 5.39], "O19": [1.54, 3.4, 2.87], "O21": [1.2, 0.45, 2.43], "O22": [4.48, 2.09, 2.83], "O24": [7.79, 8.81, 0.66], "O26": [5.63, 4.86, 7.69], "O28": [9.42, 0.26, 3.47], "O30": [4.27, 8.76, 2.92], "O31": [0.76, 2.46, 0.03], "O32": [0.81, 6.21, 1.86], "O33": [-1.02, 9.6, 4.02], "O34": [5.84, 2.41, 5.58], "O37": [9.19, 5.81, 2.89], "O39": [6.16, 5.43, 1.89], "O46": [6.38, 4.56, 10.8], "O47": [6.66, 7.84, 6.16], "O48": [10.25, 2.79, 2.47], "O49": [-0.31, 10.74, -0.93], "O51": [3.91, 5.24, 4.23], "O53": [7.27, 8.58, 3.37], "O54": [7.91, 6.15, 8.42], "O55": [7.71, 9.27, 9.49], "O56": [3.73, -0.63, 3.15], "O57": [7.66, 2.87, 3.2], "O58": [9.35, 6.25, -0.32], "O59": [0.82, 6.92, 4.59], "O61": [9.38, 5.35, 5.83], "O62": [3.53, 3.23, -0.08], "O63": [9.53, 8.04, 6.03], "Y64": [0.95, 10.57, 4.11], "Y65": [1.07, 10.4, 0.71], "Y66": [7.73, 1.15, 4.81], "Y67": [0.01, 4.24, 1.17], "Y69": [4.91, 6.3, 6.05], "Y72": [11.18, 6.57, 6.22], "Y73": [5.99, 6.21, 9.35], "Y74": [9.9, 5.37, 9.49], "Y77": [2.65, 2.08, 1.53], "Y78": [8.1, 5.07, 0.92], "Y79": [2.13, 4.09, 5.0], "Y81": [4.68, 5.06, 0.21], "Y82": [-2.45, 10.43, 2.47], "Y83": [8.63, 1.62, 1.59], "Y87": [8.09, 6.95, 4.64], "Y88": [9.49, 3.92, 4.15], "Y89": [1.82, 6.76, 0.04], "Y90": [10.54, 0.53, 10.22], "Y91": [2.8, 6.91, 3.36], "Y93": [9.64, 10.22, 5.64], "Y94": [5.92, 7.96, 1.52], "Y97": [4.45, 3.08, 7.35], "Y98": [4.12, 0.81, 9.93], "Y99": [1.67, 3.51, 10.11], "Y101": [8.28, 8.14, 7.78], "Y102": [5.76, 9.43, 4.82], "Y103": [5.71, 3.9, 3.59], "Y104": [9.24, 8.35, 10.96], "Y105": [-0.44, 7.64, 2.85], "B106": [3.15, 9.52, 2.84]}}, {"charge": "+2", "unpaired_electrons": 1, "carriers": "some trapped elsewhere in the film", "formation_energy_in_r2scan_ev": -4.71, "correction_included_in_hse06_ev": 0.49, "bonds_of_the_added_B": "O at 1.35, O at 1.35, O at 1.41 Å", "atoms_with_most_spin": [{"atom": "Y83", "spin": 0.2, "from_the_added_atom_angstrom": 6.1, "bonds": "O at 2.21, O at 2.23, O at 2.26, O at 2.27, O at 2.39, O at 2.56 Å"}, {"atom": "Y80", "spin": 0.19, "from_the_added_atom_angstrom": 3.0, "bonds": "O at 2.24, O at 2.26, O at 2.30, O at 2.38, O at 2.40, O at 2.41 Å"}, {"atom": "Y82", "spin": 0.12, "from_the_added_atom_angstrom": 5.8, "bonds": "O at 2.21, O at 2.29, O at 2.30, O at 2.35, O at 2.40, O at 2.44 Å"}, {"atom": "Y95", "spin": 0.11, "from_the_added_atom_angstrom": 5.3, "bonds": "O at 2.28, O at 2.32, O at 2.32, O at 2.32, O at 2.39, O at 2.40, O at 2.43 Å"}], "other_minima": [{"uncorrected_energy_over_this_in_hse06_ev": 0.27, "unpaired_electrons": 1}, {"uncorrected_energy_over_this_in_hse06_ev": 0.64, "unpaired_electrons": 1, "carriers": "on or beside the defect"}], "unpaired_electrons_tried_in_either_method": [1], "starts": {"HSE06": 3, "r²SCAN": 21}, "largest_force_ev_per_angstrom": 0.02, "relaxed_positions_of_atoms_that_moved_over_0.15_angstrom": {"O1": [-1.26, 8.18, 9.25], "O2": [3.52, 6.58, 1.35], "O3": [8.79, 2.69, 5.91], "O4": [5.2, 7.2, 11.13], "O5": [1.73, 8.77, 10.91], "O6": [0.51, 0.66, 5.34], "O7": [6.68, 5.29, 5.03], "O10": [-0.76, 9.27, 1.34], "O11": [2.84, 5.58, 10.23], "O13": [8.23, -0.63, 6.2], "O14": [6.23, -0.07, 3.81], "O15": [3.51, 0.3, 0.31], "O16": [0.0, 3.69, 5.32], "O17": [-0.01, -0.53, 7.73], "O18": [3.87, 8.09, 5.38], "O19": [1.55, 3.4, 2.86], "O21": [1.21, 0.46, 2.43], "O22": [4.51, 2.1, 2.85], "O24": [7.77, 8.79, 0.63], "O26": [5.63, 4.87, 7.7], "O28": [9.45, 0.27, 3.55], "O29": [6.48, 1.25, 11.77], "O30": [4.26, 8.8, 2.93], "O31": [0.78, 2.47, 0.02], "O32": [0.78, 6.22, 1.87], "O33": [-1.06, 9.65, 3.99], "O34": [5.83, 2.43, 5.58], "O37": [9.17, 5.81, 2.88], "O39": [6.15, 5.42, 1.89], "O46": [6.37, 4.6, 10.78], "O47": [6.65, 7.82, 6.19], "O48": [10.23, 2.77, 2.45], "O49": [-0.3, 10.75, -0.95], "O51": [3.9, 5.25, 4.24], "O53": [7.24, 8.57, 3.38], "O54": [7.91, 6.17, 8.41], "O55": [7.69, 9.31, 9.48], "O56": [3.71, -0.59, 3.12], "O57": [7.65, 2.84, 3.19], "O58": [9.36, 6.28, -0.32], "O59": [0.8, 7.04, 4.58], "O61": [9.38, 5.35, 5.81], "O62": [3.54, 3.24, -0.06], "O63": [9.52, 8.05, 6.02], "Y64": [0.93, 10.57, 4.1], "Y65": [1.07, 10.43, 0.7], "Y66": [7.73, 1.15, 4.81], "Y67": [0.0, 4.23, 1.16], "Y69": [4.89, 6.29, 6.06], "Y71": [6.33, 11.39, 8.0], "Y72": [11.17, 6.6, 6.21], "Y73": [5.98, 6.24, 9.34], "Y74": [9.9, 5.39, 9.49], "Y77": [2.69, 2.07, 1.54], "Y78": [8.1, 5.09, 0.9], "Y79": [2.15, 4.06, 5.0], "Y80": [5.47, 0.24, 1.72], "Y81": [4.68, 5.08, 0.22], "Y82": [-2.56, 10.49, 2.46], "Y83": [8.6, 1.6, 1.54], "Y87": [8.08, 6.96, 4.64], "Y88": [9.48, 3.91, 4.13], "Y89": [1.81, 6.77, 0.06], "Y90": [10.54, 0.54, 10.22], "Y91": [2.79, 6.95, 3.39], "Y93": [9.64, 10.24, 5.61], "Y94": [5.89, 8.0, 1.51], "Y97": [4.46, 3.07, 7.36], "Y98": [4.18, 0.84, 9.99], "Y99": [1.68, 3.5, 10.12], "Y101": [8.28, 8.17, 7.78], "Y102": [5.74, 9.43, 4.86], "Y103": [5.71, 3.9, 3.59], "Y104": [9.23, 8.39, 10.96], "Y105": [-0.48, 7.67, 2.82], "B106": [3.14, 9.55, 2.83]}}, {"charge": "+1", "unpaired_electrons": 0, "carriers": "on or beside the defect", "lowest_of_the_charges_tried_at_fermi_levels": "above 4.42 eV", "formation_energy_in_r2scan_ev": -1.36, "correction_included_in_hse06_ev": 0.11, "bonds_of_the_added_B": "O at 1.38, O at 1.42, Y at 2.59, Y at 2.65 Å", "other_minima": [{"uncorrected_energy_over_this_in_hse06_ev": 0.75, "unpaired_electrons": 0, "carriers": "some trapped elsewhere in the film"}, {"uncorrected_energy_over_this_in_hse06_ev": 0.94, "unpaired_electrons": 2, "carriers": "some trapped elsewhere in the film"}], "unpaired_electrons_tried_in_either_method": [0, 2], "starts": {"HSE06": 3, "r²SCAN": 32}, "largest_force_ev_per_angstrom": 0.02, "relaxed_positions_of_atoms_that_moved_over_0.15_angstrom": {"O2": [3.71, 6.71, 1.5], "O3": [8.73, 2.73, 5.9], "O4": [5.34, 7.25, 11.14], "O5": [1.92, 8.04, 10.27], "O6": [0.41, 0.66, 5.44], "O10": [-0.69, 9.29, 1.38], "O11": [3.31, 5.3, 10.11], "O13": [8.21, -0.49, 6.07], "O15": [3.5, 0.71, 0.17], "O16": [-0.08, 3.74, 5.39], "O18": [3.98, 8.22, 5.31], "O20": [1.78, 9.02, 2.74], "O21": [0.63, 0.37, 2.49], "O22": [4.71, 3.13, 2.04], "O23": [3.02, 5.06, 6.95], "O24": [7.89, 8.9, 0.7], "O26": [5.62, 4.8, 7.65], "O28": [9.29, 0.4, 3.38], "O30": [4.16, 9.12, 2.72], "O32": [0.69, 6.2, 1.69], "O33": [-1.0, 9.57, 4.14], "O39": [6.32, 5.71, 2.02], "O44": [5.29, 9.85, 0.36], "O46": [6.29, 4.4, 11.03], "O49": [-0.17, 10.61, -0.92], "O50": [1.41, 8.23, 7.41], "O51": [3.93, 5.39, 4.38], "O53": [7.25, 8.69, 3.4], "O55": [7.99, 9.43, 9.5], "O56": [3.31, 0.45, 3.07], "O59": [0.95, 6.71, 4.57], "O60": [4.23, 7.57, 8.32], "O61": [9.36, 5.39, 5.86], "O62": [2.55, 4.13, 0.53], "O63": [9.51, 8.05, 6.19], "Y64": [0.95, 10.69, 4.12], "Y65": [1.01, 10.73, 0.87], "Y66": [7.65, 1.28, 4.71], "Y67": [0.16, 4.14, 1.09], "Y69": [4.92, 6.42, 6.22], "Y72": [11.21, 6.55, 6.16], "Y77": [2.78, 2.27, 1.71], "Y78": [8.18, 5.06, 1.02], "Y79": [2.04, 4.31, 5.07], "Y80": [5.14, -0.02, 1.63], "Y81": [4.71, 4.87, 0.65], "Y82": [-2.26, 10.58, 2.44], "Y88": [9.51, 4.01, 4.14], "Y91": [2.98, 7.18, 3.56], "Y94": [5.97, 8.02, 1.52], "Y96": [2.25, 6.4, 8.48], "Y101": [8.19, 8.02, 7.92], "Y102": [5.8, 9.56, 4.83], "Y104": [9.31, 8.34, 11.01], "Y105": [-0.33, 7.66, 2.8], "B106": [2.97, 9.41, 2.08]}}]}